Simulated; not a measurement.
{"formula": "CaLa2NiPt8", "space_group": "R-3m", "property": "Bader charges", "method": {"name": "r²SCAN, with Bader's analysis of the density", "program": "our DFT code", "known_error": "In our tests on over 100 crystals, our DFT code's and VASP's mean charges of an element differed by 0.01 e in the median, and by about 0.3 e at most, in perchlorates, where our DFT code's match a calculation with all the electrons."}, "notes": ["Sites are numbered by element in the order of the structure's list, and are given only where an element's atoms differ by 0.05 e or more.", "A Bader charge is not an oxidation state: in a salt it's usually smaller, and in an alloy it also counts how the atoms share the space.", "Our own script averages the atoms' charges, and gives any maximum of the density on a bond between two like atoms of a non-metal or metalloid to those atoms.", "Electrons between the atoms, as in an electride, count as an atom's unless the density has a maximum there.", "The values leave out spin–orbit coupling.", "The remaining notes are on the crystal's structure and ground state.", "r²SCAN can give a metal moments that are too large, or that the real one lacks, and can choose the wrong order."], "caution": "The crystal's structure or ground state is in some doubt; see the notes after the results.", "structure": {"cell": {"a": 5.443, "c": 26.235}, "sites": [["Ca", "3a", 0, 0, 0], ["La", "6c", 0, 0, 0.139], ["Ni", "3b", 0, 0, 0.5], ["Pt", "6c", 0, 0, 0.3322], ["Pt", "18h", 0.1664, 0.8336, 0.2471]], "relaxed_in": "r²SCAN", "starting_structure": "a calculated one from the Open Quantum Materials Database"}, "values": {"mean_charges_e": {"Ca": 1.48, "La": 1.57, "Ni": 0.05, "Pt": -0.58}, "charges_of_unlike_sites_e": {"Pt1": -0.42, "Pt2": -0.64}, "mean_basin_volumes_Å3": {"Ca": 13.6, "La": 19.2, "Ni": 12.7, "Pt": 20.0}}, "ground_state": {"method": "r²SCAN", "program": "our DFT code", "energy_above_hull_meV_per_atom": 94, "magnetic_order": "ferromagnetic", "kind_of_order_is_decided_in_this_method": false}, "notes_on_the_results": {"notes": ["The remaining notes are on the crystal's structure and ground state.", "The magnetic order is undecided, since the lowest states are too close to rank with confidence."]}, "run_times": {"this_property": ["Our DFT code, r²SCAN single point with Bader charges (12 atoms, 512 k-points, spin-polarised): 90 s on 16 vCPUs (Intel Xeon)."]}}